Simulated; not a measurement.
{"formula": "HgSb2", "space_group": "Cmcm", "property": "Mössbauer parameters", "of": {"nucleus": "121Sb"}, "method": {"name": "r²SCAN+rVV10", "program": "dft", "known_error": "In our tests its isomer shifts missed 16 measured ones by 0.5 mm/s on average, and its quadrupole couplings missed 83 measured ones of various elements, three of them Sb's, by 10% in the median."}, "notes": ["The parameters are for atoms at rest. Velocities are for the γ ray of 37.13 keV. The coupling is eQVzz, for the ground level's tabulated quadrupole moment Q of −543 mb (Stone, IAEA, INDC(NDS)-0833, 2021). A site's number counts its element's sites in the structure's order.", "The isomer shift is against InSb, from the density at the nucleus by a straight line that is fitted to the measured shifts of 16 sites. In our tests that line put InSb itself at +0.47 mm/s, and not at zero. How well it ranks similar crystals hasn't been tested.", "Spin–orbit coupling is left out, which can move the gradients at and beside Hg and Sb. In our tests it moved some heavy elements' by next to nothing, and Bi's in Bi₂Se₃ by over half.", "Where the asymmetry is near 1, the signs and Vzz's axis say little."], "caution": "Some of these results are doubtful; see the notes after them.", "values": {"sites": {"Sb1": {"isomer_shift_mm_per_s": -2.4, "quadrupole_coupling_mm_per_s": -0.96, "Vzz_1e21_V_per_m2": 2.19, "asymmetry": 0.86, "Vzz_axis": "along a"}, "Sb2": {"isomer_shift_mm_per_s": -2.2, "quadrupole_coupling_mm_per_s": 2.74, "Vzz_1e21_V_per_m2": -6.25, "asymmetry": 0.96, "Vzz_axis": "along c (towards a neighbouring Hg)"}}, "mean_isomer_shift_mm_per_s": -2.3}, "structure": {"cell": {"a": 4.237, "b": 13.432, "c": 6.02}, "sites": [["Hg", "4c", 0, 0.1624, 0.25], ["Sb", "4c", 0, 0.4874, 0.25], ["Sb", "4c", 0, 0.8392, 0.25]], "relaxed_in": "r²SCAN+rVV10", "starting_structure": "a calculated one from the Alexandria database"}, "ground_state": {"method": "r²SCAN+rVV10", "program": "dft", "energy_above_hull_meV_per_atom": 56, "magnetic_order": "none"}, "notes_on_the_results": {"notes": ["At Sb1, a coarser mesh of k-points changes the quadrupole coupling by 0.06 mm/s.", "By Löwdin's projections, Sb1's valence shell holds 1.79 s and 3.29 p electrons, of which the p orbital along the axis of Vzz holds 1.08 electrons, and the two across it 1.10 each on average; Sb2's valence shell holds 1.85 s and 3.57 p electrons, of which the p orbital along the axis of Vzz holds 1.34 electrons, and the two across it 1.12 each on average. These counts move charge from anions to cations, so they compare only between sites with like neighbours, and to about 0.03 electron. In our tests such counts followed large changes of a gradient, but not always those of about 10%. In a few test crystals an s electron was worth about −19 mm/s of shift, and a p electron +1.", "The remaining notes are on the crystal's structure and ground state.", "Another structure of this formula, one from Alexandria in space group P-3m1, lies 14 meV per atom below the crystal."]}, "run_times": {"this_property": ["r²SCAN+rVV10 single point with electric field gradients, 2 runs (6 atoms): 10 s (1,050 k-points) and 17 s (2,240 k-points) on 16 vCPUs (AMD EPYC).", "r²SCAN+rVV10 single point (6 atoms, 540 k-points): 31 s on 4 vCPUs (AMD EPYC).", "Together these used 9.3 vCPU-minutes."]}}